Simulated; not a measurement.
{"formula": "BaGeO3", "space_group": "P2_12_12_1", "property": "point defect", "of": {"defect": "K on Ba's site"}, "method": {"name": "HSE06 supercell at one k-point, with the atoms held where r²SCAN left them after a search in PBEsol, and corrected for its size", "program": "VASP 6.6.1, with our DFT code for the band gap and the permittivities, and pydefect 0.10.1 for the correction", "known_error": "Only two deep acceptors' levels were checked, which were 0.06 and 0.13 eV deeper than measured; it binds localised holes less deeply than our study in r²SCAN, by up to 2 eV in the widest gaps."}, "notes": ["Charges from +3 to −1 were calculated, in a supercell of 80 atoms whose images lie 10.9 Å apart. There, at one mean-value k-point, away from Γ, VASP relaxed 13 defect structures with PBEsol, and then, with r²SCAN, the best at each charge that the defect held. A relaxation stops, often at its first step in the second functional, once it is predicted to gain under 4 meV more in the first or 8 meV in the second, and that gain is counted. One that runs out of steps may have up to 50 meV left. The size correction (after Kumagai and Oba) uses a static permittivity of 10.2 to 11.7 by axis.", "This K has no valence electron left to give once the defect's charge is −1, so at +1 the further holes are on the host's atoms, some of which may have formed a new bond. Only the nearest neighbours are listed, so longer bonds may be left out.", "The remaining notes are on the crystal's structure and ground state.", "A real form can lie above another if it is made at high pressure or temperature. DFT can also misrank two forms, as r²SCAN puts rutile above anatase, and hcp Co above bcc.", "The gap in r²SCAN is typically 20 to 30% too narrow, by our tests."], "caution": "Some of these results are doubtful; see the notes after them.", "values": {"host_band_gap_eV": 5.49, "stable_charges": [1, -1], "further_charges_may_be_stable": true, "transition_levels": [{"charges": "+1/-1", "above_valence_band_eV": 0.84, "below_conduction_band_eV": 4.64}]}, "structure": {"cell": {"a": 4.625, "b": 5.735, "c": 12.875}, "sites": [["Ba", "4a", 0.2237, 0.1828, 0.3606], ["Ge", "4a", 0.1742, 0.8074, 0.5762], ["O", "4a", 0.2099, 0.2865, 0.9492], ["O", "4a", 0.2368, 0.1026, 0.5884], ["O", "4a", 0.2443, 0.6156, 0.6757]], "relaxed_in": "r²SCAN", "starting_structure": "a calculated one from the Materials Project"}, "ground_state": {"method": "r²SCAN", "program": "our DFT code", "energy_above_hull_meV_per_atom": 15, "magnetic_order": "none"}, "notes_on_the_results": {"notes": ["VASP then ran HSE06 on three of the defect's structures and on the perfect cell, with the atoms held. Those are the states that were stable in r²SCAN or might become so, and the hybrid hasn't tested any other charge. The valence-band top is the perfect cell's highest level, moved by r²SCAN's step from its k-point to the true top, and the gap of 5.5 eV is HSE06's by our DFT code.", "As the Fermi level rises through the gap, the defect's charge goes from +1 to −1. (+1/−1) lies 0.84 eV above the valence-band top and 4.64 eV below the conduction-band bottom. It takes more than one electron at once, but there the charge 0 lies 0.03 eV higher, so near that a negative U isn't shown.", "Counting from the valence-band top, the study from r²SCAN's energies, in the same gap, has (+1/0) unsettled at 0.04 eV; (0/−1) at 1.51 eV. That study's energy at a charge of 0 isn't plain r²SCAN's, whose self-interaction tends to spread a carrier. The trapped hole's energy is taken from its orbital, as calculated in the same structure without that carrier.", "At a charge of −1, it has 7 O at 2.71 to 3.22 Å, where Ba had 7 O at 2.65 to 2.99 Å. At a charge of +1, it has 7 O at 2.59 to 2.96 Å, where Ba had 7 O at 2.65 to 2.99 Å (of which 1 O is now 4.01 Å away), and lies 0.4 Å off the site, and 2 O atoms have moved 1.4 Å off their sites.", "At a charge of +1, HSE06 leaves a force of 1.0 eV/Å, net of any in the perfect cell, on an atom, so that state might gain up to some tenths of an eV by relaxing. With self-interaction taken out, the study in r²SCAN traps a hole 1.51 eV from the valence-band top, at a charge of 0. Methods can differ by half an eV or more on such a carrier, even on one structure.", "HSE06 often makes so wide a gap too narrow, by a few tenths of an eV or, in the widest, by over 2 eV, so levels may lie further from one edge or both than is given, and one just inside the true gap may be missed.", "The remaining notes are on the crystal's structure and ground state.", "The crystal lies 15 meV per atom above another structure of this formula, one from OQMD in space group C2/c."]}, "run_times": {"this_property": ["Our DFT code, r²SCAN single point (20 atoms, 24 k-points): 19 s on 4 vCPUs (Intel Xeon 6975P-C).", "Our DFT code, HSE06 single point with band energies (20 atoms, 18 k-points, bands at 2 k-points): 2.7 min on 16 vCPUs (Intel Xeon).", "Our DFT code, r²SCAN single point with band energies (20 atoms, 64 k-points, bands at 4 k-points): 25 s on 4 vCPUs (Intel Xeon 6975P-C).", "Our DFT code, r²SCAN DFPT Γ-point phonons, permittivity and Born charges with their ground state (20 atoms, 24 k-points, further k-points of its own for the field's response): 7.3 min on 4 vCPUs (Intel Xeon Platinum 8259CL).", "pydefect, finite-size charge corrections, 24 runs: 2 to 4 s each on 4 vCPUs, summing to 69 s.", "Its runs, timed or not, include those on the perfect crystal, and the semilocal search for the defect's structures."]}}